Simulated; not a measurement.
{"formula": "Ca4AgAu3", "space_group": "I4/mmm", "property": "Bader charges", "method": {"name": "r²SCAN, with Bader's analysis of the density", "program": "our DFT code", "known_error": "In our tests on over 100 crystals, our DFT code's and VASP's mean charges of an element differed by 0.01 e in the median, and by about 0.3 e at most, in perchlorates, where our DFT code's match a calculation with all the electrons."}, "notes": ["Sites are numbered by element in the order of the structure's list, and are given only where an element's atoms differ by 0.05 e or more.", "A Bader charge is not an oxidation state: in a salt it's usually smaller, and in an alloy it also counts how the atoms share the space.", "Our own script averages the atoms' charges, and gives any maximum of the density on a bond between two like atoms of a non-metal or metalloid to those atoms.", "Electrons between the atoms, as in an electride, count as an atom's unless the density has a maximum there.", "The values leave out spin–orbit coupling."], "values": {"mean_charges_e": {"Ca": 1.37, "Ag": -1.05, "Au": -1.48}, "charges_of_unlike_sites_e": {"Au1": -1.53, "Au2": -1.46}, "mean_basin_volumes_Å3": {"Ca": 14.0, "Ag": 30.9, "Au": 34.3}}, "structure": {"cell": {"a": 5.118, "c": 14.5}, "sites": [["Ca", "8g", 0, 0.5, 0.1272], ["Ag", "2a", 0, 0, 0], ["Au", "2b", 0, 0, 0.5], ["Au", "4e", 0, 0, 0.2463]], "relaxed_in": "r²SCAN", "starting_structure": "a calculated one from the Alexandria database"}, "ground_state": {"method": "r²SCAN", "program": "our DFT code", "energy_above_hull_meV_per_atom": 35, "magnetic_order": "none"}, "notes_on_the_results": {"notes": ["The remaining notes are on the crystal's structure and ground state.", "Another structure of this formula, one from Alexandria in space group Pmm2, lies 31 meV per atom below the crystal."]}, "run_times": {"this_property": ["Our DFT code, r²SCAN single point with Bader charges (8 atoms, 512 k-points): 25 s on 4 vCPUs (Intel Xeon)."]}}